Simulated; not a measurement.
{"formula": "Rb2SrCl6", "space_group": "C2/m", "property": "orbital make-up of the electronic states", "method": {"name": "r²SCAN+rVV10, with Löwdin's projections of the states", "program": "our DFT code", "known_error": "In our tests on 61 crystals, our DFT code and VASP agreed within 0.05 eV on a centre and 1 point on a share nine times in ten, but another choice of orbitals often changes a share by 10 to 60% of itself, and typically moves a centre by 0.1 eV, or by 0.3 for an early metal's d and 0.7 for a metal's p."}, "notes": ["Our DFT code projects the states on free atoms' orbitals, made orthogonal by Löwdin's method, and our own script averages over energy, so counts and shares are approximate.", "A shell's centre is the mean energy of the middle 80% of its filled states, over all its element's atoms, and its marks are the means around their 10% and 90% points. Its count includes its share of the bonds, so a formally empty shell has one too.", "Energies are from the valence-band top, and states are counted down to −17 eV. A shell may have gaps between its marks, so its centre is a mean and needn't be a level. Weight in a distant band can pull a mark far out, and the centre too.", "The shares of the highest filled and the lowest empty state are means over any states that are degenerate with them. Those within 0.3 eV can differ, since a flatter band nearby can outweigh that state.", "The rest of the states lies in shells that aren't named, such as most elements' outer s, or in no orbital, as between the atoms. Most metals' empty p shells aren't projected on, so their neighbours' counts and shares take in part of that weight.", "The empty d shell of Sr is projected on for the shares, and not for the counts.", "The d shell of Sr is wide enough to take in part of the neighbours' states, so its weight in the filled states can be too high.", "These states are calculated without spin–orbit coupling, which would split Rb 4p.", "The remaining notes are on the crystal's structure and ground state.", "The gap of a halide in r²SCAN+rVV10 is typically 25 to 35% too narrow, by our tests."], "structure": {"cell": {"a": 14.741, "b": 4.492, "c": 8.978, "beta": 109.41}, "sites": [["Rb", "4i", 0.2093, 0, 0.7018], ["Sr", "2a", 0, 0, 0], ["Cl", "4i", 0.1406, 0, 0.3088], ["Cl", "4i", 0.3811, 0, 0.0517], ["Cl", "4i", 0.4672, 0, 0.3787]], "relaxed_in": "r²SCAN+rVV10", "starting_structure": "a calculated one from the Alexandria database"}, "values": {"filled_shells": {"Rb 4p": {"electrons_per_atom": 6.0, "centre_eV": -8.46, "lower_mark_eV": -8.5, "upper_mark_eV": -8.4}, "Cl 3p": {"electrons_per_atom": 5.5, "centre_eV": -1.22, "lower_mark_eV": -3.8, "upper_mark_eV": -0.1}}, "shares_within_0.3_eV_of_the_valence_band_top_percent": {"Cl 3p": 97, "Sr 4d": 1, "the rest": 2}, "shares_within_0.3_eV_of_the_conduction_band_bottom_percent": {"Cl 3p": 92, "the rest": 8}, "shares_of_the_highest_filled_state_percent": {"Cl 3p": 98, "the rest": 2}, "shares_of_the_lowest_empty_state_percent": {"Cl 3p": 91, "the rest": 9}}, "ground_state": {"method": "r²SCAN+rVV10", "program": "our DFT code", "energy_above_hull_meV_per_atom": 66, "magnetic_order": "none"}, "notes_on_the_results": {"notes": ["The highest energy at which Rb 4p holds most of the states is −8.35 eV, and the next band begins 3.00 eV above that.", "The remaining notes are on the crystal's structure and ground state.", "The crystal's relaxation began in space group P-1 with 9 atoms in the primitive cell, and ended within 0.03 Å of the higher symmetry of space group C2/m."]}, "run_times": {"this_property": ["Our DFT code, r²SCAN+rVV10 single point with density of states, 2 runs (9 atoms, 72 k-points, 728-point k-mesh for the density of states): 42 to 55 s each on 16 vCPUs (Intel Xeon).", "Of these, the runs added for the analysis of the shells (methods run: r²SCAN+rVV10) used 15 vCPU-minutes.", "Of these, the runs added for the analysis of the band edges (methods run: r²SCAN+rVV10) used 11 vCPU-minutes.", "A calculation may also rest on runs that weren't added for it."]}}